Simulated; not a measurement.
{"formula": "ErU2O2S3", "space_group": "I4/mmm", "property": "magnetic ground state among collinear orders", "method": {"name": "r²SCAN", "program": "our DFT code", "known_error": "On compounds of Ce, Yb and the actinides in our tests, it told rightly whether a magnet has a net moment or is an antiferromagnet in 29 of 41, and gave moments to 30 of 43 that have no magnetic order."}, "notes": ["The moments are spins alone, and a site's is that within a sphere whose radius is about 0.4 of its atom's shortest bond.", "The values with spin–orbit coupling rest on a further run, with no atom moved and the spins started along c. All the others leave it out. That run, and the one without it on the same k-points, are VASP's in r²SCAN, since our DFT code can't add it with our PAW files that hold 4f electrons in the core. VASP's hold them there too.", "The polarisation is averaged over about 0.1 eV.", "Er is calculated as trivalent, with its 4f electrons held in the core, so their moment and levels are left out. Its PAW file is pslibrary's, regenerated with an added f projector that was set by agreement with VASP.", "A partly filled 5f shell has several states in r²SCAN, and a calculation can end in one that is up to 0.1 eV per atom above the lowest, with another gap and another ranking of the magnetic orders.", "The moments on uranium are the spins alone, without the orbital moment, which opposes the spin and is usually as large or larger. The real moments on uranium, and their order, may be quite different, or they may vanish.", "r²SCAN puts the filled 5f levels of uranium too high and the empty ones too low, which can close a gap, and then makes its magnetic order and spin polarisation unreliable.", "The ground state's values with spin–orbit coupling are our DFT code's without it, plus the changes that VASP finds in r²SCAN, since our DFT code can't add it with our PAW files that hold 4f electrons in the core.", "r²SCAN can give a metal moments that are too large, or that the real one lacks, and can choose the wrong order."], "caution": "Some of these results are doubtful; see the notes after them.", "values": {"magnetic_order_without_4f_moments": "ferromagnetic", "kind_of_order_is_decided_in_this_method": false, "net_moment_without_4f_moments_μB_per_formula_unit": 4.89, "magnetisation_without_4f_moments_T": 0.37, "site_moments_without_4f_moments_μB": {"U": [2.01, 1.96], "O": -0.04}, "spin_polarisation_at_fermi_level_percent_without_4f_moments": 92, "with_spin_orbit": {"sizes_of_spin_moments_without_4f_moments_μB": {"U": 1.92}, "net_spin_moment_without_4f_moments_μB_per_formula_unit": 4.58}, "without_it_on_the_same_k_points": {"sizes_of_spin_moments_without_4f_moments_μB": {"U": 2.03}, "net_spin_moment_without_4f_moments_μB_per_formula_unit": 4.83}, "list_of_orders": [{"order": "spins opposed in none of the U–U pairs at 3.80 Å, none at 5.43 Å and all at 7.77 Å", "energy_meV_per_magnetic_atom": -0.2}, {"order": "parallel spins", "energy_meV_per_magnetic_atom": 0}, {"order": "spins opposed in 1/4 of the U–U pairs at 3.80 Å, half at 5.43 Å and half at 7.77 Å", "energy_meV_per_magnetic_atom": 9.6}, {"order": "spins opposed in all of the U–U pairs at 3.80 Å, none at 5.43 Å and all at 7.77 Å", "energy_meV_per_magnetic_atom": 10.4}]}, "structure": {"cell": {"a": 3.843, "c": 20.909}, "sites": [["Er", "2a", 0, 0, 0], ["U", "4e", 0, 0, 0.3136], ["O", "4d", 0, 0.5, 0.25], ["S", "2b", 0, 0, 0.5], ["S", "4e", 0, 0, 0.1278]], "relaxed_in": "r²SCAN", "starting_structure": "a calculated one from the Materials Project"}, "ground_state": {"method": "r²SCAN", "program": "our DFT code", "energy_above_hull_meV_per_atom": 0}, "notes_on_the_results": {"notes": ["By their coarse meshes of k-points, the list's energies can be several meV off.", "The magnetic order is undecided, since an order that lay near or below parallel spins in rougher runs has no final run on this structure. The values are for the lowest that has one.", "This is the lowest state found from ten collinear starts. The list's distances and energies, per U, are from rougher runs with fewer k-points, on the structure to which parallel spins first relaxed. With the two compared states relaxed and with the full k-points, the best other state lies 6.1 meV per U higher. The list leaves out further states, from +11.1 up.", "Parallel spins gain 7.0 meV per U by a distortion that changes the crystal's symmetry, to which an opposed order led. Much of that gain may come from another filling of the f orbitals, and not from the atoms' moves.", "A distortion to a lower symmetry strains the crystal by up to 0.7% and shifts atoms by up to 0.05 Å, which is averaged out in the structure that is given. Before that averaging, half of U has 4 O (1 at 2.31, 1 at 2.32 and 2 at 2.34 Å) and half has 4 O (1 at 2.31, 1 at 2.33 and 2 at 2.37 Å).", "Another order, which lay 0.2 meV per U below parallel spins in the rougher runs, has no final run on this state's structure. So their lead may be smaller.", "Spin–orbit coupling takes the ground state's density of states at the Fermi level from 0.36 to 0.44 per eV per atom."]}}